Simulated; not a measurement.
{"formula": "Li2CoSiO4", "space_group": "Pna2_1", "property": "surface energy and band edges", "of": {"face": "(1 1 0)", "termination": "O, with Li3SiO at 0.21 Å beneath it as cut"}, "method": {"name": "r²SCAN+U (U = 2.3 eV on Co) on a slab", "program": "dft"}, "notes": ["The cut breaks 9.8 Li–O (1.92 to 1.99 Å) and 3.3 Si–O (1.64 Å) bonds per nm², for the two new faces together.", "In the slab, the orbitals that have a U started from the crystal's own filling. The free atoms were slightly shaken. The outer ions' other fillings weren't searched, and one may lie lower.", "The slab is bare and stoichiometric. A learned potential (PET-OMat) chose its cut and starting positions, from which r²SCAN+U relaxed it.", "The remaining notes are on the crystal's structure and ground state.", "In our tests on oxides, the gap in r²SCAN with a U missed measured ones by 0.5 eV on average, and was about as often too wide as too narrow.", "r²SCAN+U can choose the wrong magnetic order, or give one to a crystal that really has none."], "caution": "Some of these results are doubtful; see the notes after them.", "values": {"surface_energy_J_per_m2": null, "ionisation_energy_eV": null, "electron_affinity_eV": null}, "structure": {"cell": {"a": 10.677, "b": 6.233, "c": 4.934}, "sites": [["Li", "4a", 0.0784, 0.243, 0], ["Li", "4a", 0.1621, 1.0006, 0.4997], ["Co", "4a", 0.1648, 0.4937, 0.4971], ["Si", "4a", 0.0861, 0.7502, 0.9927], ["O", "4a", 0.0588, 0.2469, 0.601], ["O", "4a", 0.0889, 0.7503, 0.6612], ["O", "4a", 0.1584, 0.5318, 0.0952], ["O", "4a", 0.1576, 0.9656, 0.1036]], "relaxed_in": "r²SCAN+U (U = 2.3 eV on Co)", "starting_structure": "a calculated one from the Materials Project", "slab": {"atoms": 128, "thickness_A": 10.8, "surface_cell": {"a": 9.87, "b": 12.36, "gamma": 90.0}}}, "ground_state": {"method": "r²SCAN+U", "program": "dft", "energy_above_hull_meV_per_atom": 0, "magnetic_order": "antiferromagnetic"}, "notes_on_the_results": {"notes": ["The slab, or the cell that it's set against, may not have kept the crystal's state of spins and orbitals, since the slab has under a quarter of that cell's gap. So its figures are unreliable, and none is given as a value."], "on_the_method": {"known_error": "None applies, since it gives no value."}}, "run_times": {"this_property": ["The learned potential PET-OMat, first guess at the structure, which DFT may not use (64 atoms): 11 s on 4 vCPUs (Intel Xeon).", "The learned potential PET-OMat, screening and relaxations of candidate slabs, 7 runs: from 10 s (at most 96 atoms) to 12 min (at most 200 atoms, 10 faces) on 16 vCPUs, summing to 25 min.", "r²SCAN+U relaxation in a fixed cell, 8 runs (spin-polarised): from 1.9 min (64 atoms, 30 k-points, 5 steps) to 20 min (320 atoms, 2 k-points, cell with vacuum, 6 steps) on 16 vCPUs (Intel Xeon), summing to 66 min.", "r²SCAN+U single point, 14 runs (spin-polarised): from 21 s (64 atoms, 4 k-points, cell with vacuum) to 18 min (192 atoms, 8 k-points, cell with vacuum) on 16 vCPUs (Intel Xeon), summing to 65 min.", "r²SCAN+U single point (192 atoms, 54 k-points, spin-polarised, cell with vacuum): 68 min on 32 vCPUs (Intel Xeon).", "r²SCAN+U single point with band energies (320 atoms, 6 k-points, bands at 14 k-points, spin-polarised, cell with vacuum): 35 min on 32 vCPUs (Intel Xeon).", "r²SCAN+U single point with band energies, 3 runs (spin-polarised): from 26 s (64 atoms, 18 k-points, bands at 1 k-point) to 11 min (128 atoms, 12 k-points, bands at 17 k-points, cell with vacuum) on 16 vCPUs (Intel Xeon), summing to 12 min.", "HSE06 single point with band energies (64 atoms, 12 k-points, bands at 3 k-points, spin-polarised): 81 s on 32 vCPUs (AMD EPYC).", "HSE06 single point, with its SCF unconverged, 2 runs (192 atoms, 2 k-points, spin-polarised, cell with vacuum): 80 min to 2.1 h each on 32 vCPUs (Intel Xeon).", "HSE06 single point (64 atoms, 4 k-points, spin-polarised, cell with vacuum): 5.3 h on 16 vCPUs (Intel Xeon).", "Together these used 295 vCPU-hours.", "These runs were for 4 cuts of its faces together."]}}